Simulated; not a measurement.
{"property": "binding of a point defect to a dislocation", "host": "GaP", "host_structure": "zinc-blende", "dislocation": "perfect 60° dislocation", "burgers_vector": "1/2⟨110⟩, 3.86 Å long", "line": "⟨110⟩", "glide_plane": "{111}", "core": "Ga core", "form": "glide set, with a 5/7 ring and a single period (rings as seen along the line)", "defect": "Ge in place of P", "series": ["Substitutes for P, and its vacancy, at the perfect 60° dislocation (Ga core) in GaP, by defect", "Ge in place of P at the dislocations of GaP, by dislocation"], "definition": "The defect's energy in the perfect crystal less that at its best place found at the core, each over the same cell without it, so that a positive value means attraction. The defect is defined by the atoms added and removed, and may take any shape. The main value has the Fermi level at the middle of each method's own gap, and on each side the charge that HSE06 makes stable there, among those found. The cores' own bands keep their filling.", "cell": "A periodic cell of 576 atoms, 15.4 Å long along the line, has two straight dislocations of opposite sign. Each lies 19 Å from the nearest other, and the cell was strained to cancel its mean stress, except along the line. They were begun undissociated, and the cell is too small for widely split partials. The two cores are chemically unlike, and can carry opposite charges, which shifts each one's electrostatic potential. One dislocation takes the defect.", "method": "Plane-wave PAW DFT in our DFT code, at 0 K, with no vibrations or spin–orbit coupling. Every run has a cutoff of 330 eV (the middle of its fade, and below the program's default for many elements) and Gaussian smearing of 0.01 eV. r²SCAN relaxed the structures, at its own lattice. The values in HSE06 and a dielectric-dependent r²SCAN hybrid (10.7% exact exchange, which is 1/ε∞ in r²SCAN) are single points on those. Each supercell's energy follows our DFT code's search for lower electronic states, magnetic ones included. The reference is a perfect supercell of 576 atoms with the same length along the line. Forces are under 0.02 eV/Å, at the k-point (¼, ¼, ¼). Charged cells have Kumagai and Oba's correction, with r²SCAN's static permittivity (a mean of 11.4), and the two cells are aligned by the potential at the atoms farthest from the cores. A charge counts only where our own test finds its carriers bound to the defect, and not spread through the cell or along a core. A carrier that only a hybrid's own relaxation would trap is missed.", "search": "At the core the learned potential PET-MAD made 57 relaxations, from unlike sites and from random leaps. At each charge of the main search another learned potential relaxed 37 starts. DFT relaxed 19 structures: the lowest of those and some sites picked for their strain or bonding, and at other charges its own lowest and some with a bond opened. The perfect crystal was searched likewise, with 5 in DFT.", "known_errors": "This kind of calculation missed its small check against measurements. In Si, r²SCAN binds neutral O 44% and neutral B 90% more strongly than measured, and neutral Au 53% more weakly, though measurements average over sites. A weaker check of sites, mostly against images of nitride alloys, passed with 9 of 10: in eight cases in GaN, AlN and diamond (four from one experiment) r²SCAN puts the solute on the observed side of the core, as its size alone would, and in GaN it picks the dislocation that gathers more Al, but not the one that gathers more Mg. Binding energies in other hosts, and the charge levels, are unchecked. In 15 repeats, a cell with 1.8 times the atoms changed r²SCAN's binding by 0.025 eV (3%) on average, and by up to 0.08 eV (20%) for a charged dopant in GaAs. In 5, a longer line changed it by 0.016 eV (1%) on average. In 29 random cases, two searches from different seeds, one twice as wide and neither with exchanges of atoms, gave main values within 0.05 eV in 25. For a vacancy and an interstitial in SiC they differed by 0.6 and 0.7 eV (19 and 66%). In 6 cases the energy at some charge differed by over 0.1 eV, so the other charges and the levels are less sure. On 67 bindings in 14 semiconductors, r²SCAN in VASP differed by 0.024 eV (2%) on average, and at most by 0.18 eV (43%), for Cu in InP. That leaves out five in which VASP ended in another spin state, and those in which it gave no value. In 58 tests of r²SCAN, PBEsol and RPBE on small cells, these settings gave forces within 0.5% of those at 600 eV with the default cores.", "doubts": ["A charged defect's binding here includes the electrostatic potential of a charged line, which depends on the distance to the other core, and in a real crystal on its screening."], "charge": {"at_the_core": -1, "in_the_perfect_crystal": -1}, "binding_energy_eV": {"r²SCAN": 0.86, "HSE06": 0.91, "dielectric-dependent r²SCAN hybrid": 0.88}, "agreement": "All find attraction. They span 0.05 eV, or 6% of their mean size.", "by_charge": {"+3": {"r²SCAN at the core": "leaves holes in a band", "r²SCAN in the perfect crystal": "leaves holes in a band"}, "+1": {"r²SCAN at the core": "5 Ga at 2.39–2.80 Å, 0.0 μB, but not stable while the clean core is neutral, so the core itself may hold these carriers", "r²SCAN in the perfect crystal": "4 Ga at 2.38–2.45 Å, 0.0 μB"}, "0": {"r²SCAN at the core": "4 Ga at 2.36–2.56 Å, 1.0 μB, but not stable while the clean core is neutral, so the core itself may hold these carriers", "r²SCAN in the perfect crystal": "4 Ga at 2.38–2.43 Å, 1.0 μB"}, "−1": {"r²SCAN at the core": "4 Ga at 2.40–2.52 Å, 0.0 μB", "r²SCAN in the perfect crystal": "4 Ga at 2.37 Å, 0.0 μB", "binding_eV": {"r²SCAN": 0.86, "HSE06": 0.91}}}, "charge_levels": {"about": "Transitions between the charges that count, in eV above the perfect crystal's valence edge, so with no shallow, hydrogen-like ones. HSE06 has only the charges that r²SCAN makes stable, or nearly so, in or near its gap, at the core or in the crystal. The core's are given only within the window in which the clean core stays neutral, as judged by the clean array's bands and by opening or forming a bond to trap two carriers, with like trials of one. Here it's narrowed by a deeper trap, which separate runs found by relaxing a guest's charged form without the guest.", "r²SCAN": {"crystal's_gap": 1.85, "in_the_perfect_crystal": {"0/−1": 0.12}, "window": [0.22, 1.11], "at_the_core": "none found", "binding_eV_with_the_Fermi_level_at_the_window's_ends": [0.86, 0.86]}, "HSE06": {"crystal's_gap": 2.23, "in_the_perfect_crystal": {"0/−1": 0.22}, "window": [0.28, 1.47], "at_the_core": "none found", "binding_eV_with_the_Fermi_level_at_the_window's_ends": [0.95, 0.91]}}, "by_place": {"about": "r²SCAN's binding at each unlike place that it relaxed, with the charge −1 there and in the perfect crystal.", "columns": ["x from the core's middle (Å)", "y", "the clean site's volume (% over the crystal's)", "nearest atoms", "binding (eV)"], "rows": [[-0.1, -3.1, 15.8, "4 Ga at 2.40–2.52 Å", 0.86], [3.4, -3.3, 4.0, "4 Ga at 2.39–2.47 Å", 0.46], [2.8, -0.1, 1.3, "4 Ga at 2.36–2.50 Å", 0.39], [-2.1, -0.2, 1.7, "4 Ga at 2.32–2.43 Å", 0.37], [8.8, -9.7, 0.2, "4 Ga at 2.37–2.38 Å", 0.07, "between the dislocations"], [-0.5, 3.0, -5.8, "4 Ga at 2.34–2.45 Å", -0.08], [2.6, -0.2, 1.3, "5 Ga at 2.37–2.96 Å", -0.37]]}, "structures_in_r²SCAN": {"about": "Of the main states. Atoms are given in Å from the guest, with z along the line, and at the core y normal to {111}. The crystal's nearest neighbours are 2.36 Å apart. A Löwdin charge depends on its basis, and suits only a comparison of the two places.", "clean_core": {"period_ang": 3.86, "in_7.71_ang_of_line": {"rings_of_3_4_5_or_7_atoms": {"5": 2, "7": 6}, "atoms_without_their_four_usual_neighbours": {"Ga bonded to 1 Ga and 2 P": 2, "Ga bonded to 1 Ga and 3 P": 2}}, "shortest_and_longest_bonds_ang": {"Ga–P": [2.28, 2.56], "Ga–Ga": [2.41, 2.41]}, "least_and_greatest_bond_angle_deg": [93, 143]}, "at_the_core": {"ang_from_the_core's_middle": 3.1, "side": "away from the extra half-plane (stretched)", "clean_site's_Voronoi_volume_percent_over_the_crystal's": 15.8, "clean_site's_neighbours": {"Ga": 4}, "electron's_potential_energy_at_the_clean_site_over_the_far_atoms'_eV": -0.42, "nearest_atoms": "4 Ga at 2.40–2.52 Å", "ang_off_its_site": 0.05, "host_atoms_that_moved_over_0.3_bonds": 0, "Lowdin_charge_e": -0.16, "moment_added_to_the_cell_muB": 0.0, "charge_correction_eV": 0.06, "atoms": ["Ge 0.00 0.00 0.00", "Ga -1.38 0.61 1.87", "Ga -0.05 -2.48 0.08", "Ga -1.36 0.62 -1.99", "Ga 2.42 0.63 0.30", "P -0.04 -0.04 -3.87", "P -0.03 -0.04 3.88", "P 3.55 -0.24 -1.62", "P -2.07 2.93 1.55", "P 1.08 -3.39 -1.82", "P -3.64 -0.25 1.82", "P 1.08 -3.38 2.04", "P -2.31 -3.41 0.02", "P -3.62 -0.25 -2.07", "P 3.54 -0.24 2.23"]}, "in_the_perfect_crystal": {"nearest_atoms": "4 Ga at 2.37 Å", "ang_off_its_site": 0.0, "host_atoms_that_moved_over_0.3_bonds": 0, "Lowdin_charge_e": -0.18, "moment_added_to_the_cell_muB": 0.0, "charge_correction_eV": 0.07, "atoms": ["Ge 0.00 0.00 0.00", "Ga -1.12 0.79 -1.94", "Ga -1.12 0.79 1.94", "Ga 2.24 0.79 0.00", "Ga 0.00 -2.37 0.00", "P -0.01 0.01 -3.87", "P -0.01 0.01 3.87", "P 2.25 3.16 0.00", "P -2.23 -3.17 0.00", "P 3.37 0.01 1.93", "P 3.37 0.01 -1.93", "P -1.13 3.16 1.95", "P -3.36 0.01 -1.95", "P -1.13 3.16 -1.95", "P -3.36 0.01 1.95", "P 1.12 -3.18 -1.93", "P 1.12 -3.18 1.93"]}}, "run_times": ["r²SCAN relaxation of the host alone in the dipole's cell, with a search for lower electronic states, in our DFT code (576 atoms): 45 s on one H100.", "a search of a defect's sites and shapes, with the learned potential PET-MAD, 2 runs (576 atoms): 170 to 260 s each on 16 vCPUs (AMD EPYC, AMD EPYC 9755).", "r²SCAN relaxation of the defect in the dipole's cell, with a search for lower electronic states, in our DFT code, 19 runs (576 atoms): 45 to 492 s each on one H100.", "relaxations with a learned potential, and not DFT, 8 runs (576 atoms): 4 to 12 s each on one shared H100.", "r²SCAN relaxation of the host after the guest has left, in the dipole's cell, with a search for lower electronic states, in our DFT code, 2 runs (576 atoms): 53 to 62 s each on one H100.", "HSE06 single point of the defect in the dipole's cell, with a search for lower electronic states, in our DFT code, 2 runs (576 atoms): 88 to 93 s each on one H100.", "HSE06 single point of the host alone in the dipole's cell, with a search for lower electronic states, in our DFT code (576 atoms): 85 s on one H100.", "r²SCAN relaxation of carriers that the clean core traps, in the dipole's cell, with a search for lower electronic states, in our DFT code, 6 runs (576 atoms): 64 to 160 s each on one H100.", "HSE06 single point of carriers that the clean core traps, in the dipole's cell, with a search for lower electronic states, in our DFT code, 2 runs (576 atoms): 90 to 91 s each on one H100.", "dielectric-dependent r²SCAN hybrid single point of the defect in the dipole's cell, with a search for lower electronic states, in our DFT code (576 atoms): 120 s on one H100.", "dielectric-dependent r²SCAN hybrid single point of the host alone in the dipole's cell, with a search for lower electronic states, in our DFT code (576 atoms): 116 s on one H100.", "r²SCAN relaxation of the host alone in the perfect supercell, with a search for lower electronic states, in our DFT code (576 atoms): 35 s on one H200.", "r²SCAN relaxation of the defect in the perfect supercell, with a search for lower electronic states, in our DFT code, 4 runs (576 atoms): 44 to 85 s each on one H200.", "r²SCAN relaxation of the defect in the perfect supercell, with a search for lower electronic states, in our DFT code (576 atoms): 72 s on one H100.", "HSE06 single point of the defect in the perfect supercell, with a search for lower electronic states, in our DFT code, 3 runs (576 atoms): 83 to 240 s each on one H200.", "HSE06 single point of the host alone in the perfect supercell, with a search for lower electronic states, in our DFT code (576 atoms): 79 s on one H200.", "dielectric-dependent r²SCAN hybrid single point of the defect in the perfect supercell, with a search for lower electronic states, in our DFT code (576 atoms): 116 s on one H200.", "dielectric-dependent r²SCAN hybrid single point of the host alone in the perfect supercell, with a search for lower electronic states, in our DFT code (576 atoms): 112 s on one H200."]}